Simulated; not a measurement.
{"formula": "Cs3Yb(SO4)3", "space_group": "Cc", "property": "relaxed structure and formation energy", "method": {"name": "r²SCAN", "program": "dft", "known_error": "On oxides and halides in our tests, it missed measured formation enthalpies by 0.07 eV per atom and volumes by 1% on average. Its competing phases and elements may have used any of our builds. Put on one zero, their energies agreed within 0.13 meV per atom in nine of ten, but about one magnetic run in fifty ended in another state."}, "notes": ["The values with spin–orbit coupling rest on a further run, with no atom moved and the spins started along c. All the others leave it out.", "The hull is built from a list of measured and predicted phases of these elements, in the same method. Most of those were relaxed by a learned potential and then loosely by DFT, which in a few left the potential's cell as it was.", "A label such as Cs1 counts that element's sites, in the structure's order.", "The formation energy is relative to bcc Cs, fcc Yb, orthorhombic S₈ and O₂ molecules.", "r²SCAN binds trivalent Yb too weakly, by about 0.6 eV for each Yb atom beyond its usual error, and divalent YbCl₂ by 0.4, in our tests against measurement. It also puts Yb's filled 4f levels too high, which narrows the gap of a compound of divalent Yb or closes it.", "Beside the open 4f shell of trivalent Ce, Eu or Yb, the gap in r²SCAN usually opens at the 4f levels, and was 4 to 8 times too narrow in our tests on five oxides.", "With spin–orbit coupling a gap in r²SCAN is usually too narrow, so it needn't be nearer the real one than the gap without.", "r²SCAN can choose the wrong magnetic order, or give one to a crystal that really has none."], "caution": "Some of these results are doubtful; see the notes after them.", "values": {"formation_energy_eV_per_atom": -2.123, "energy_above_hull_meV_per_atom": 0, "cohesive_energy_eV_per_atom": 4.6, "band_gap_eV": 0.96, "gap_is_direct": true, "least_direct_gap_eV": 0.96, "density_g_per_cm3": 3.97, "volume_Å3_per_atom": 18.95, "magnetic_order": "antiferromagnetic", "kind_of_order_is_decided_in_this_method": false, "net_moment_μB_per_formula_unit": 0.0, "formation_energy_with_spin_orbit_eV_per_atom": -2.129, "band_gap_with_spin_orbit_eV": 0.82, "dimensions_of_bonding": 3, "is_polar": true, "nearest_neighbours_Å": {"S–O": 1.46, "Yb–O": 2.19, "Cs–O": 3.06}, "neighbours": {"Cs1": "9 O at 3.06 to 3.62 Å [2 more O at 3.92 to 4.03 Å]", "Cs2 and Cs3": "10 O at 3.06 to 3.75 Å [2 more O at 4.11 to 4.16 Å]", "Yb": "6 O at 2.19 to 2.22 Å [YbO₆ octahedron, angles 87 to 97°]", "S1, S2 and S3": "4 O at 1.46 to 1.50 Å", "O1, O8 and O11": "1 S at 1.46 Å and 4 Cs at 3.13 to 3.69 Å", "O2, O5 and O12": "1 S at 1.50 Å, 1 Yb at 2.21 to 2.22 Å and 1 Cs at 3.09 to 3.11 Å", "O3 and O6": "1 S at 1.50 Å, 1 Yb at 2.19 to 2.21 Å and 1 Cs at 3.47 to 3.63 Å", "O4, O7 and O9": "1 S at 1.46 Å and 3 Cs at 3.06 to 3.35 Å", "O10": "1 S at 1.50 Å, 1 Yb at 2.20 Å and 2 Cs at 3.68 and 3.70 Å"}, "shortest_distances_of_other_pairs_Å": {"Cs–S": 3.73}, "lowest_mixture_of_other_formulas": [{"formula": "Cs2SO4", "space_group": "Pnma", "share_of_atoms": 0.553, "formation_energy_eV_per_atom": -2.043, "structure_is_from": "the Materials Project"}, {"formula": "Yb2(SO4)3", "space_group": "R-3c", "share_of_atoms": 0.447, "formation_energy_eV_per_atom": -2.171, "structure_is_by_analogy": true}], "energy_above_that_mixture_meV_per_atom": -23}, "measured": ["Measured on Cs3Yb(SO4)3 (rhombohedral, R3c): density 4.05 g/cm³ (X-ray density).", "Measured on Cs3YbS3O12 (R3c): volume 18.53 Å³/atom (diffraction)."], "structure": {"cell": {"a": 11.281, "b": 16.191, "c": 9.538, "beta": 124.26}, "sites": [["Cs", "4a", 0, 0.0674, 0], ["Cs", "4a", 0.0869, 0.2364, 0.3932], ["Cs", "4a", 0.2842, 0.3047, 0.0227], ["Yb", "4a", 0.4546, 0.0006, 0.1895], ["S", "4a", 0.2173, 0.4416, 0.6044], ["S", "4a", 0.2396, 0.1023, 0.7931], ["S", "4a", 0.41, 0.1597, 0.4043], ["O", "4a", 0.083, 0.1088, 0.6927], ["O", "4a", 0.109, 0.4269, 0.4184], ["O", "4a", 0.1352, 0.4559, 0.6828], ["O", "4a", 0.2611, 0.1705, 0.2613], ["O", "4a", 0.2799, 0.0355, 0.718], ["O", "4a", 0.2921, 0.0756, 0.9696], ["O", "4a", 0.3037, 0.4857, 0.1285], ["O", "4a", 0.3049, 0.3672, 0.6784], ["O", "4a", 0.3076, 0.1801, 0.7985], ["O", "4a", 0.4143, 0.1133, 0.5432], ["O", "4a", 0.4844, 0.2386, 0.4705], ["O", "4a", 0.4895, 0.1089, 0.3509]], "relaxed_in": "r²SCAN", "before_relaxation": {"source": "a calculated one from the Materials Project", "space_group": "R3c", "cell": {"a": 16.484, "c": 9.828}, "sites": [["Cs", "18b", 0.0333, 0.4491, 0], ["Yb", "6a", 0, 0, 0.2213], ["S", "18b", 0.1759, 0.0286, 0.9653], ["O", "18b", 0.0162, 0.2511, 0.9759], ["O", "18b", 0.018, 0.1232, 0.8552], ["O", "18b", 0.1272, 0.0181, 0.0977], ["O", "18b", 0.2035, 0.4292, 0.101]]}}, "notes_on_the_results": {"notes": ["DFT reaches this structure both by itself and after a learned potential has taken the relaxation's first steps. No distortion of lower symmetry was looked for, except any that an order of spins or orbitals brings, so the crystal may be unstable against one.", "The lowest orders that were compared lie within 1 meV per magnetic atom of each other, so in this method the crystal would order only below about 10 K, if at all, unless other pairs of spins couple more strongly.", "The crystal's relaxation began in space group R3c with 38 atoms in the primitive cell, and didn't keep that symmetry.", "Through its 6 O, Yb shares corners with 6 S. Through its 4 O, each S shares corners with 2 Yb. That count leaves out Cs.", "No other structure of this formula was found to lie lower.", "The magnetic order is undecided, since the lowest states are too close to rank with confidence.", "The gap depends on the order: in r²SCAN and on the same k-points, another state, with a net moment of 1.0 μB per formula unit, has a gap that is 0.06 eV narrower.", "The starting structure's symmetry leaves electrons in a partly filled degenerate level, so strains that split it were tried too, and led to this state.", "Spin–orbit coupling, which the search of orders leaves out, splits an f shell's levels by itself, so the real crystal may gain nothing by distorting.", "The band gap is direct, at the zone-boundary point k = (0.5, 0.5, −0.5). Here k is in the reciprocal axes of the conventional cell.", "Its band edges weren't searched for again with spin–orbit coupling, so its gap with that may be too wide."]}, "run_times": {"relaxation_and_ground_state": ["The learned potential PET-MAD, first guess at the structure, which DFT may not use (38 atoms): 20 s on 4 vCPUs (AMD EPYC).", "r²SCAN single point, 9 runs (spin-polarised): from 59 s (38 atoms, 3×3×3 k-mesh) to 6.2 min (38 atoms, 135 k-points) on 16 vCPUs (AMD EPYC), summing to 20 min.", "r²SCAN single point (38 atoms, 3×3×3 k-mesh, light settings): 3.4 min on 4 vCPUs (AMD EPYC).", "r²SCAN relaxation, 2 runs (38 atoms, spin-polarised): 7.5 min (3×3×3 k-mesh, 8 steps) and 16 min (4×4×4 k-mesh, 15 steps) on 16 vCPUs (AMD EPYC).", "r²SCAN single point, 15 runs (spin-polarised): from 28 s (38 atoms, 24 k-points, light settings) to 2.3 min (76 atoms, 32 k-points) on 16 vCPUs (AMD EPYC), summing to 16 min.", "r²SCAN relaxation, 2 runs (spin-polarised): 2.5 min (38 atoms, 3×3×3 k-mesh, 10 steps) and 3.0 min (76 atoms, 20 k-points, 7 steps) on 16 vCPUs (AMD EPYC).", "r²SCAN single point with band energies, 3 runs (38 atoms, spin-polarised): from 78 s (3×3×3 k-mesh, bands at 19 k-points) to 4.9 min (60 k-points, bands at 149 k-points) on 16 vCPUs (AMD EPYC), summing to 10 min.", "r²SCAN+SOC single point with band energies (38 atoms, 3×3×3 k-mesh, bands at 19 k-points): 3.5 min on 16 vCPUs (AMD EPYC).", "Together these used 21 vCPU-hours."]}}